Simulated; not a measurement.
{"formula": "InS", "space_group": "R3m", "property": "point defect", "of": {"defect": "F on S's site", "site": ["S", "3a", 0, 0, 0.2853]}, "method": {"name": "DD-RSH-CAM supercell at one k-point, with the atoms held where r²SCAN+rVV10 left them after a search in PBEsol, and corrected for its size", "program": "VASP 6.6.1, with our DFT code for the band gap and the permittivities, and pydefect 0.10.1 for the correction", "known_error": "Seventeen donors' levels were 0.19 eV from measured ones on average, but the six deeper than 0.1 eV were 0.4 off and the worst 1.7."}, "notes": ["Charges from +1 to −1 were calculated, in a supercell of 48 atoms whose images lie 11.4 Å apart. There, at one mean-value k-point, away from Γ, VASP relaxed eleven defect structures with PBEsol, and then, with r²SCAN+rVV10, the best at each charge that the defect held. A relaxation stops, often at its first step in the second functional, once it is predicted to gain under 4 meV more in the first or 8 meV in the second, and that gain is counted. One that runs out of steps may have up to 50 meV left. The size correction (after Kumagai and Oba) uses a static permittivity of 6.7 to 9.8 by axis. Of two sites it is on the one that is lowest at a charge of +1, by 0.01 eV in PBEsol. Its other charges were started only there, and on another site its levels may differ.", "Only the nearest neighbours are listed, so longer bonds may be left out.", "The remaining notes are on the crystal's structure and ground state.", "The gap in r²SCAN+rVV10 is typically 20 to 30% too narrow, by our tests."], "values": {"host_band_gap_eV": 2.02, "stable_charges": [1, -1], "transition_levels": [{"charges": "+1/-1", "above_valence_band_eV": 1.55, "below_conduction_band_eV": 0.47}]}, "structure": {"cell": {"a": 3.869, "c": 24.354}, "sites": [["In", "3a", 0, 0, 0], ["In", "3a", 0, 0, 0.1146], ["S", "3a", 0, 0, 0.2853], ["S", "3a", 0, 0, 0.4959]], "relaxed_in": "r²SCAN+rVV10", "starting_structure": "a calculated one from the Open Quantum Materials Database"}, "ground_state": {"method": "r²SCAN+rVV10", "program": "our DFT code", "energy_above_hull_meV_per_atom": 14, "magnetic_order": "none"}, "notes_on_the_results": {"notes": ["VASP then ran DD-RSH-CAM on three of the defect's structures and on the perfect cell, with the atoms held. Those are the states that were stable in r²SCAN or might become so, and the hybrid hasn't tested any other charge. The valence-band top is the perfect cell's highest level, moved by r²SCAN's step from its k-point to the true top, and the gap of 2.0 eV is DD-RSH-CAM's by our DFT code. DD-RSH-CAM's share of exact exchange falls from 100% at short range to 16% at long range, which is the inverse of the crystal's electronic permittivity, and is half way between at 0.4 Å.", "As the Fermi level rises through the gap, the defect's charge goes from +1 to −1. (+1/−1) lies 1.55 eV above the valence-band top and 0.47 eV below the conduction-band bottom. It takes more than one electron at once (negative U), and there the charge 0 lies 0.12 eV higher.", "Counting from the valence-band top, the study from r²SCAN+rVV10's energies, in HSE06's gap of 1.7 eV, has (+1/−1) at 1.21 eV. That puts (+1/−1) 0.44 eV below HSE06's conduction-band bottom.", "At a charge of +1, it has 3 In at 2.33 Å, where S had 3 In at 2.52 Å, and lies 0.8 Å off the site. At a charge of −1, it has 2 In at 2.09 to 2.35 Å, where S had 3 In at 2.52 Å (of which 1 In is now 2.84 Å away), and lies 0.8 Å off the site.", "The remaining notes are on the crystal's structure and ground state.", "The crystal lies 14 meV per atom above another structure of this formula, a measured one (COD 1540925) in space group Pnnm."]}, "run_times": {"this_property": ["Our DFT code, r²SCAN DFPT permittivity and Born charges with their ground state (4 atoms, 256 k-points, 1,372-point k-mesh for the density and further k-points of its own for the field's response): 77 s on 4 vCPUs (AMD EPYC).", "Our DFT code, RPA@r²SCAN dielectric matrix at one q-point with its ground state (4 atoms, 4 k-points, 945 empty bands, 150 eV screening cutoff): 4 s on 16 vCPUs (AMD EPYC).", "Our DFT code, DD-RSH-CAM single point (4 atoms, 196 k-points): 28 s on 16 vCPUs (AMD EPYC).", "Our DFT code, DD-RSH-CAM's screened stand-in single point with band energies (4 atoms, 196 k-points, bands at 1 k-point): 36 s on 16 vCPUs (AMD EPYC).", "Our DFT code, r²SCAN single point, 2 runs (4 atoms): 6 s (100 k-points) and 9 s (432 k-points) on 4 vCPUs (AMD EPYC).", "Our DFT code, r²SCAN single point with band energies, 2 runs (4 atoms, 100 k-points): 6 s (bands at 3 k-points) and 9 s (bands at 82 k-points) on 4 vCPUs (AMD EPYC).", "Our DFT code, HSE06 single point with band energies (4 atoms, 196 k-points, bands at 1 k-point): 36 s on 16 vCPUs (AMD EPYC).", "Our DFT code, r²SCAN single point with band energies (4 atoms, 256 k-points, bands at 4 k-points): 6 s on 4 vCPUs (AMD EPYC).", "Our DFT code, r²SCAN DFPT Γ-point phonons, permittivity and Born charges with their ground state (4 atoms, 256 k-points, 1,372-point k-mesh for the density and further k-points of its own for the field's response): 35 s on 16 vCPUs (AMD EPYC).", "pydefect, finite-size charge corrections, 12 runs: 2 s each on 4 vCPUs, summing to 24 s.", "Its runs, timed or not, include those on the perfect crystal, and the semilocal search for the defect's structures."]}}